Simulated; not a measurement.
{"material": "amorphous Ge₃₀Se₅₀Te₂₀", "nominal_atomic_percent": {"Ge": 30.0, "Se": 50.0, "Te": 20.0}, "how_its_cells_were_made": "A learned potential (a NEP) cooled 6 melts of about 100 atoms (starting temperature 1200 K) at 0.7 K/ps, under 0.3 GPa, and another, PET-MAD, annealed them. VASP, in r²SCAN+rVV10 without spin, then relaxed each glass's atoms and volume at 0 K. The melts were cooled under a load, which was chosen to bring six trial glasses near their measured densities. So fast a quench leaves more disorder than a real glass has, and the composition may really crystallise or unmix.", "cell": "Number 6 of 6. One cell's values scatter about the glass's.", "atoms_in_the_cell": {"Ge": 30, "Se": 50, "Te": 20}, "structure": {"method": "A learned potential's quench, last relaxed in r²SCAN+rVV10 by our DFT code.", "cubic_cell_side_angstrom": 14.658, "positions_angstrom": {"Ge": [[11.1, 2.39, 6.38], [11.05, 6.44, 1.7], [8.84, 8.63, 13.71], [11.36, 14.03, 6.64], [7.21, 8.78, 10.27], [11.2, 3.82, 10.97], [13.92, 11.91, 1.79], [12.87, 11.48, 12.46], [12.77, 5.04, 7.71], [1.18, 14.18, 4.04], [11.41, 9.34, 2.51], [2.98, 11.11, 2.71], [2.41, 1.94, 1.67], [5.53, 5.22, 6.14], [6.45, 11.83, 3.74], [3.49, 0.89, 10.64], [1.05, 10.09, 10.79], [10.32, 1.35, 13.66], [12.64, 4.41, 14.06], [5.03, 1.03, 14.15], [10.92, 9.62, 9.53], [5.15, 5.53, 9.68], [6.64, 0.54, 8.73], [7.8, 14.6, 11.54], [7.89, 13.41, 5.91], [13.52, 8.29, 8.41], [6.98, 4.96, 3.41], [8.27, 2.22, 1.19], [1.12, 13.6, 10.99], [1.36, 5.03, 0.98]], "Se": [[9.38, 4.0, 6.32], [7.5, 0.98, 6.57], [12.49, 2.23, 13.05], [10.83, 11.33, 11.17], [6.34, 4.19, 8.14], [3.53, 3.96, 1.07], [12.39, 8.13, 0.69], [1.87, 11.98, 4.62], [11.21, 1.06, 8.34], [1.16, 1.18, 10.2], [3.18, 9.89, 11.82], [12.86, 10.82, 3.68], [2.87, 4.76, 9.92], [4.31, 0.77, 8.43], [0.58, 11.95, 9.41], [13.81, 6.85, 6.59], [6.01, 1.65, 1.6], [12.27, 10.15, 7.64], [2.92, 0.13, 0.18], [10.13, 14.35, 12.0], [13.1, 3.55, 5.93], [9.77, 12.31, 6.88], [8.54, 2.9, 13.57], [11.15, 5.73, 12.81], [8.15, 13.49, 3.56], [10.0, 0.57, 1.2], [7.31, 6.5, 5.22], [7.41, 2.0, 10.45], [3.39, 13.37, 11.67], [14.1, 9.48, 12.46], [10.97, 0.71, 4.72], [6.52, 13.94, 13.44], [10.77, 7.42, 3.83], [5.96, 12.04, 6.08], [14.09, 13.53, 12.65], [1.1, 8.41, 9.11], [6.47, 6.19, 1.46], [8.75, 9.45, 8.57], [8.92, 3.61, 3.01], [0.07, 5.38, 13.59], [12.04, 4.28, 1.69], [13.49, 13.0, 6.73], [14.23, 14.24, 2.27], [5.3, 3.62, 4.4], [0.23, 2.74, 1.62], [4.82, 12.51, 2.15], [2.95, 1.11, 3.86], [11.99, 7.55, 10.11], [8.23, 6.91, 11.34], [7.38, 13.15, 9.7]], "Te": [[2.37, 4.06, 7.5], [2.92, 7.39, 0.41], [6.74, 10.74, 11.94], [8.82, 6.09, 0.21], [1.35, 10.79, 0.69], [6.26, 5.29, 11.99], [6.25, 9.1, 14.09], [5.19, 7.99, 8.82], [7.44, 9.45, 3.44], [0.98, 8.31, 3.73], [2.63, 7.43, 12.34], [10.24, 5.49, 8.24], [11.85, 12.02, 0.15], [3.22, 6.41, 6.41], [4.09, 2.8, 12.4], [0.68, 5.66, 3.43], [13.69, 4.42, 10.04], [9.17, 10.35, 1.47], [3.76, 8.79, 3.69], [0.3, 0.35, 6.3]]}}, "density": {"method": "The volume that VASP's r²SCAN+rVV10 gave after the learned potential's quench.", "known_error": "It was about 4% under the measured density in 32 chalcogenide glasses and films.", "g_per_cm3": 4.58}, "thermal_conductivity": {"method": "Calculated by the harmonic theory of Allen and Feldman, in r²SCAN+rVV10 without spin, by our plane-wave PAW DFT code. That relaxed the cell's atoms again at its volume, to 0.003 eV/Å, and found its force constants by perturbation theory, at 300 eV and Γ. They were interpolated to 4×4×4 wavevectors, with the long-ranged forces of the Born charges. A mode's diffusivity sums its couplings to the others by the heat flux, and we gave that sum's delta function a Gaussian's standard deviation of 0.36 meV, which is four spacings of the lower half of the modes. The modes have Bose–Einstein statistics, and the structure is frozen at every temperature. Anharmonicity, the long free paths of sound waves, any electrons' heat and a film's interfaces are left out.", "known_error": "It usually reads low, and it failed its check on changes. For about 35 chalcogenide glasses and films at room temperature, it gave a median of about 0.75 of the measured value, and 0.6 to 1.15 for eight in ten. Most bulk selenides read about 0.7, as did Ge₂Sb₂Te₅, the best-measured film, while one laboratory's films and two Te-rich glasses mostly read high. It followed the changes among bulk Ge–Ga–Se glasses, but among like tellurides it did worse than assuming none. Other temperatures are unchecked, and many such glasses soften or crystallise below 600 K.", "at_300_k_w_per_m_k": 0.138, "along_x_y_and_z_at_300_k_w_per_m_k": [0.139, 0.15, 0.123], "by_temperature_w_per_m_k": {"100 K": 0.124, "150 K": 0.131, "200 K": 0.135, "250 K": 0.137, "300 K": 0.138, "400 K": 0.139, "500 K": 0.139, "600 K": 0.139}}, "dielectric_response": {"method": "Perturbation theory in r²SCAN+rVV10 by our DFT code, on one shifted k-point, with the ions' part from the harmonic modes at Γ. One soft mode can dominate that part in a cell.", "known_error": "These weren't checked against measurements, and defect levels in a quenched cell's gap can inflate them. In 99 chalcogenide cells the electronic constant was a median 6% above that of a method in VASP, and the static one 9%. In this cell, the program warned that the k-points may be too few for this response.", "electronic_dielectric_constant": 8.05, "static_dielectric_constant": 11.7, "mean_born_charges_e": {"Ge": 2.42, "Se": -1.35, "Te": -0.27}}, "run_times": ["r²SCAN+rVV10 relaxation, perturbation theory with a field and Allen–Feldman sums in our DFT code (100 atoms): 1,159 s on 16 vCPUs (AMD EPYC)."]}